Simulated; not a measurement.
{"material": "amorphous Zr₅₁Ca₂₈Ti₁₆P₅", "nominal_atomic_percent": {"Ca": 28.0, "P": 5.0, "Ti": 16.0, "Zr": 51.0}, "how_its_cells_were_made": "The learned potential PET-MAD-S 1.6 cooled 6 melts of about 100 atoms (starting temperature 1900 to 2400 K) at 21 to 27 K/ps, with its pressure corrected to DFT's, to 45% of their starting temperature, and then to 300 K in a few ps. VASP, in r²SCAN at one k-point, without spin, then relaxed each glass's atoms and volume at 0 K. So fast a quench leaves more disorder than a real glass has, and the composition may really crystallise or unmix.", "caution": "Some of these results are doubtful; see the notes after them.", "cell": "Number 5 of 6. One cell's values scatter about the glass's.", "atoms_in_the_cell": {"Ca": 28, "P": 4, "Ti": 16, "Zr": 51}, "structure": {"method": "A learned potential's quench, relaxed in r²SCAN by VASP.", "cubic_cell_side_angstrom": 13.826, "positions_angstrom": {"Ca": [[8.62, 7.71, 9.72], [10.54, 2.72, 3.82], [8.87, 13.31, 5.98], [8.67, 9.49, 6.31], [4.43, 7.23, 1.61], [6.55, 2.73, 6.24], [5.3, 9.33, 5.12], [5.0, 12.95, 5.27], [3.1, 3.66, 6.96], [4.55, 5.98, 4.81], [8.66, 5.87, 6.22], [6.0, 10.6, 8.7], [6.9, 1.01, 2.67], [8.52, 3.9, 9.98], [4.5, 3.37, 13.71], [3.79, 0.22, 8.45], [11.64, 13.69, 9.17], [5.55, 6.66, 8.11], [10.6, 5.99, 12.04], [4.78, 3.61, 10.14], [9.85, 10.91, 9.3], [7.39, 5.08, 2.61], [7.51, 0.36, 9.21], [3.51, 3.05, 3.02], [10.57, 2.68, 7.42], [6.68, 6.26, 12.68], [9.62, 3.54, 0.39], [7.0, 1.37, 12.63]], "P": [[12.24, 11.1, 10.77], [1.8, 3.64, 0.37], [13.74, 12.97, 13.51], [2.24, 7.24, 3.66]], "Ti": [[13.22, 10.94, 3.5], [0.11, 0.05, 2.94], [2.36, 12.1, 12.95], [11.51, 12.77, 12.41], [9.37, 10.5, 1.22], [1.3, 12.33, 4.83], [13.23, 1.29, 11.99], [11.99, 11.82, 1.15], [0.12, 5.57, 10.86], [0.13, 7.43, 8.84], [2.55, 6.14, 9.81], [6.81, 9.24, 1.11], [1.3, 11.77, 1.59], [0.39, 10.01, 6.07], [1.14, 5.08, 4.46], [2.82, 8.57, 8.64]], "Zr": [[13.44, 3.01, 5.93], [12.12, 3.39, 10.42], [4.42, 13.58, 0.42], [9.53, 13.52, 0.72], [10.92, 12.91, 3.41], [1.58, 1.08, 0.28], [12.15, 5.52, 2.15], [7.18, 9.71, 12.06], [4.13, 9.84, 13.17], [4.54, 8.17, 10.83], [1.61, 7.35, 6.27], [12.09, 1.01, 0.91], [0.47, 4.82, 8.06], [10.59, 9.85, 3.83], [0.6, 12.94, 10.78], [12.08, 8.88, 1.33], [7.8, 11.34, 3.27], [11.9, 8.37, 6.83], [1.67, 8.49, 11.32], [7.92, 8.3, 3.34], [13.75, 10.41, 12.76], [10.38, 6.89, 3.66], [2.96, 11.06, 10.25], [8.6, 12.41, 11.93], [0.6, 1.8, 8.76], [0.16, 10.31, 8.92], [2.34, 5.93, 12.79], [11.78, 11.42, 6.13], [13.46, 7.87, 3.9], [2.96, 13.66, 2.83], [6.78, 11.75, 0.37], [13.14, 3.89, 13.44], [2.19, 9.8, 3.99], [5.36, 12.29, 11.61], [0.19, 2.94, 2.6], [11.43, 5.81, 8.53], [10.42, 9.89, 12.54], [2.86, 10.86, 7.04], [0.73, 12.87, 7.59], [4.28, 10.9, 2.1], [1.78, 1.13, 5.34], [1.53, 8.9, 1.13], [12.04, 8.46, 10.31], [13.36, 7.19, 13.18], [3.28, 0.63, 11.64], [1.22, 5.75, 1.73], [9.36, 7.55, 0.83], [12.67, 0.27, 5.56], [12.39, 5.66, 5.54], [1.62, 3.17, 11.44], [10.4, 1.39, 11.86]]}}, "density": {"method": "The volume that VASP's r²SCAN gave after the learned potential's quench.", "known_error": "Against 31 measured amorphous metals it was 3% high on average, and its root-mean-square error in a change was 9%.", "g_per_cm3": 4.19}, "resistivity": {"method": "Calculated by the Kubo–Greenwood formula, in r²SCAN without spin, by our plane-wave PAW DFT code, at 500 eV on a shifted 3×3×3 mesh. The formula's delta function is broadened to a half-width of 0.1 eV at 1/e of its height. The conductivity is averaged over the axes. The structure is VASP's relaxed one, with no thermal motion, so the temperature enters only by the Fermi function. Spin–orbit coupling, localisation beyond the cell, and a real sample's impurities, voids and surfaces are left out.", "known_error": "It narrowly missed our bar on 93 measured amorphous metals with under 40% of Mn, Fe and Co. It was about 10% low on average, and the root-mean-square error of the logarithm was 26% (32% among films), against 53% for one constant. By a split made afterwards, the 71 that are based on transition metals give 21% against 28%, with 83% of clearly different pairs in the right order, where our bar is 85%. All ten that measure over 300 µΩ cm came out at 0.4 to 0.7 of that. Only one of the 93 held nitrogen, and none was a boride or phosphide of an early transition metal.", "cautions": ["Some of these results are doubtful; see the notes after them."], "at_300_k_microohm_cm": 204.0, "at_other_broadenings_microohm_cm": {"0.05 eV": 216.0, "0.2 eV": 199.0, "0.4 eV": 189.0}, "notes_on_the_results": {"cautions": ["In this cell, the program found no broadening at which the conductivity is level at 300 K.", "The ten checked alloys that were calculated at over 200 µΩ cm came out at 0.5 to 1.4 of their measured values, and mostly too low."]}}, "density_of_states": {"method": "Our sums over the same levels, in r²SCAN without spin, by our plane-wave PAW DFT code, each broadened by exp(−x²/s²) with s = 0.15 eV, and counting both spins.", "known_error": "It wasn't checked against measurements. A measured Sommerfeld coefficient is larger than the bare one, by the electrons' coupling to vibrations and spins.", "at_the_fermi_level_per_ev_and_atom": 1.1}, "notes_on_the_results": {"caution": ["Some or all of this alloy's cells have partly unmixed, into domains about as wide as a cell. So the values can depend on the cell's size, and needn't be a uniform glass's."]}, "run_times": ["r²SCAN ground state and Kubo–Greenwood sums in our DFT code (99 atoms): 592 s on 16 vCPUs (AMD EPYC)."]}